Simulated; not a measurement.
{"formula": "KYb3F10", "space_group": "Fm-3m", "property": "relaxed structure and formation energy", "method": {"name": "r²SCAN", "program": "our DFT code", "known_error": "On oxides and halides in our tests, it missed measured formation enthalpies by 0.07 eV per atom and volumes by 1% on average. Its competing phases and elements may have used any of our builds. Put on one zero, their energies agreed within 0.13 meV per atom in nine of ten, but about one magnetic run in fifty ended in another state."}, "notes": ["The values with spin–orbit coupling rest on a further run, with no atom moved and the spins started along c. All the others leave it out. In our tests on six compounds, our DFT code and VASP differed by 0.01 eV per atom on average in the coupling's effect on the formation energy.", "The hull is built from a list of measured and predicted phases of these elements, in the same method. Most of those were relaxed by a learned potential and then loosely by DFT, which in a few left the potential's cell as it was.", "A label such as F1 counts that element's sites, in the structure's order.", "The formation energy is relative to bcc K, fcc Yb and F₂ molecules.", "r²SCAN binds trivalent Yb too weakly, by about 0.6 eV for each Yb atom beyond its usual error, and divalent YbCl₂ by 0.4, in our tests against measurement. It also puts Yb's filled 4f levels too high, which narrows the gap of a compound of divalent Yb or closes it.", "Beside the open 4f shell of trivalent Ce, Eu or Yb, the gap in r²SCAN usually opens at the 4f levels, and was 4 to 8 times too narrow in our tests on five oxides.", "With spin–orbit coupling a gap in r²SCAN is usually too narrow, so it needn't be nearer the real one than the gap without.", "r²SCAN can choose the wrong magnetic order, or give one to a crystal that really has none."], "caution": "Some of these results are doubtful; see the notes after them.", "values": {"formation_energy_eV_per_atom": -4.01, "energy_above_hull_meV_per_atom": 0, "cohesive_energy_eV_per_atom": 5.13, "band_gap_eV": 1.18, "gap_is_direct": true, "least_direct_gap_eV": 1.18, "density_g_per_cm3": 6.74, "volume_Å3_per_atom": 13.18, "magnetic_order": "ferromagnetic", "kind_of_order_is_decided_in_this_method": false, "net_moment_μB_per_formula_unit": 3.0, "formation_energy_with_spin_orbit_eV_per_atom": -4.036, "band_gap_with_spin_orbit_eV": 0.83, "dimensions_of_bonding": 3, "is_polar": false, "nearest_neighbours_Å": {"Yb–F": 2.17, "K–F": 2.72}, "neighbours": {"K": "16 F (4 at 2.72 and 12 at 3.15 Å)", "Yb": "8 F (4 at 2.17 and 4 at 2.32 Å) [YbF₈ square antiprism]", "F1": "3 Yb at 2.32 Å and 1 K at 2.72 Å", "F2": "2 Yb at 2.17 Å (149° apart) and 2 K at 3.15 Å"}, "shortest_distances_of_other_pairs_Å": {"Yb–Yb": 3.87}, "lowest_mixture_of_other_formulas": [{"formula": "KYb2F7", "space_group": "C2/m", "share_of_atoms": 0.714, "formation_energy_eV_per_atom": -3.953, "structure_is_by_analogy": true}, {"formula": "YbF3", "space_group": "Pnma", "share_of_atoms": 0.286, "formation_energy_eV_per_atom": -4.123, "structure_is_from": "the Materials Project"}], "energy_above_that_mixture_meV_per_atom": -8}, "measured": ["Measured at an unlisted temperature: a = 11.431 Å (Labeau et al., Materials Research Bulletin 9, 615, 1974; COD 1541627). The relaxed volume is 1.2% smaller. In the measured cell, the relaxed fractional coordinates put every atom within 0.16 Å of its measured place.", "Measured: volume 13.34 Å³/atom (diffraction)."], "structure": {"cell": {"a": 11.385}, "sites": [["K", "8c", 0.25, 0.25, 0.25], ["Yb", "24e", 0.2597, 0, 0], ["F", "32f", 0.3877, 0.3877, 0.3877], ["F", "48h", 0, 0.1655, 0.1655]], "relaxed_in": "r²SCAN", "before_relaxation": {"source": "a measured one from the Crystallography Open Database", "space_group": "Fm-3m", "cell": {"a": 11.431}, "sites": [["K", "8c", 0.25, 0.25, 0.25], ["Yb", "24e", 0.26, 0, 0], ["F", "32f", 0.38, 0.38, 0.38], ["F", "48h", 0, 0.17, 0.17]]}}, "notes_on_the_results": {"notes": ["DFT reaches this structure both by itself and after a learned potential has taken the relaxation's first steps. No distortion of lower symmetry was looked for, except any that an order of spins or orbitals brings, so the crystal may be unstable against one.", "The lowest orders that were compared lie within 1 meV per magnetic atom of each other, so in this method the crystal would order only below about 10 K, if at all, unless other pairs of spins couple more strongly.", "Through its 8 F, Yb shares edges with 4 Yb, and corners with 4 Yb. That count leaves out K.", "Another structure of this formula, a measured one (COD 2107060) in space group P6_3mc, lies 2 meV per atom above the crystal, which counts as a tie, and has nearly the same volume.", "The relaxed crystal is itself among the listed phases, one from the Materials Project, and the Materials Project or the COD lists a sample in its space group.", "The magnetic order is undecided, since the lowest states are too close to rank with confidence.", "The band gap is direct, at Γ. Both edges of the gap belong to the minority spin. The valence bands are as high at X, to within 0.01 eV.", "Its band edges weren't searched for again with spin–orbit coupling, so its gap with that may be too wide."]}, "run_times": {"relaxation_and_ground_state": ["The learned potential PET-MAD, first guess at the structure, which DFT may not use (28 atoms): 12 s on 4 vCPUs (AMD EPYC).", "Our DFT code, r²SCAN single point, 9 runs (28 atoms, spin-polarised): from 12 s to 36 s (both of those: 3×3×3 k-mesh, light settings) on 4 vCPUs (AMD EPYC), summing to 3.4 min.", "Our DFT code, r²SCAN single point, 13 runs (spin-polarised): from 10 s (28 atoms, 5×5×5 k-mesh) to 32 s (28 atoms, 128 k-points) on 16 vCPUs (AMD EPYC), summing to 3.9 min.", "Our DFT code, r²SCAN relaxation, 2 runs (28 atoms, spin-polarised): 10 s (16 k-points, 5 steps) and 14 s (3×3×3 k-mesh, 6 steps) on 16 vCPUs (AMD EPYC).", "Our DFT code, r²SCAN single point (28 atoms, 3×3×3 k-mesh, light settings): 14 s on 4 vCPUs (AMD EPYC).", "Our DFT code, r²SCAN single point with band energies, 2 runs (28 atoms, 128 k-points, spin-polarised): 13 s (bands at 12 k-points) and 17 s (bands at 22 k-points) on 16 vCPUs (AMD EPYC).", "Our DFT code, r²SCAN single point with band energies (28 atoms, 16 k-points, bands at 8 k-points, spin-polarised): 22 s on 4 vCPUs (AMD EPYC).", "Our DFT code, r²SCAN+SOC single point with band energies (28 atoms, 16 k-points, bands at 8 k-points): 22 s on 16 vCPUs (AMD EPYC).", "Together these used 99 vCPU-minutes."]}}